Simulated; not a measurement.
{"formula": "Na3AlB4O9", "space_group": "P2_1/m", "property": "spin–orbit splittings at the band edges", "method": {"name": "r²SCAN with spin–orbit coupling", "program": "dft", "known_error": "In our tests on 11 semiconductors with no atom heavier than tellurium, r²SCAN's split-off energies were typically 5% under the measured ones (in Carrier and Wei, arXiv:cond-mat/0403409), while its gaps are usually too narrow, and its spin splittings have had only one test against measurement (Sakano et al., arXiv:1205.3005)."}, "notes": ["The bands, and so the gap, were made self-consistent with spin–orbit coupling, with no atom moved.", "The crystal has an inversion, which with time reversal keeps every level twofold, so no band's spins are split.", "The remaining notes are on the crystal's structure and ground state.", "The gap in r²SCAN is typically 20 to 30% too narrow, by our tests."], "values": {"r²SCAN_gap_without_the_coupling_eV": 5.62, "r²SCAN_gap_with_the_coupling_eV": 5.62, "valence_top_at": "Γ", "conduction_bottom_at": "Γ", "valence_spin_splitting_meV": 0, "valence_spin_splitting_coefficient_α_eV_Å": 0, "conduction_spin_splitting_meV": 0, "conduction_spin_splitting_coefficient_α_eV_Å": 0}, "structure": {"cell": {"a": 6.155, "b": 8.658, "c": 6.793, "beta": 99.34}, "sites": [["Na", "2e", 0.0726, 0.25, 0.007], ["Na", "4f", 0.2527, 0.5338, 0.3182], ["Al", "2e", 0.2857, 0.25, 0.6397], ["B", "2e", 0.4863, 0.25, 0.291], ["B", "2e", 0.6155, 0.25, 0.9766], ["B", "4f", 0.2532, 0.5431, 0.7775], ["O", "2e", 0.289, 0.25, 0.3824], ["O", "2e", 0.4294, 0.25, 0.0772], ["O", "2e", 0.5588, 0.25, 0.7643], ["O", "4f", 0.1393, 0.0909, 0.7202], ["O", "4f", 0.2384, 0.6097, 0.9583], ["O", "4f", 0.378, 0.6079, 0.6481]], "relaxed_in": "r²SCAN", "starting_structure": "a guess, made by putting other elements into another crystal's structure, and relaxing or resizing it with learned potentials"}, "ground_state": {"method": "r²SCAN", "program": "dft", "energy_above_hull_meV_per_atom": 0, "magnetic_order": "none"}, "notes_on_the_results": {"notes": ["Without the coupling, neither edge is a threefold level that lies clear of the other bands, so no split-off energy is given."]}, "run_times": {"this_property": ["r²SCAN+SOC single point with band energies (34 atoms, 36 k-points, with a search for the band edges over many further k-points): 24 s on 16 vCPUs (Intel Xeon)."]}}